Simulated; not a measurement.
{"material": "RuAl(110) on Al₂O₃(100) (β-gallia structure)", "family": "metal films on oxides and halides", "design": {"metal": "RuAl(110)", "substrate": "theta-Al2O3(100)"}, "interface": "RuAl(110) on Al₂O₃(100) (β-gallia structure)", "metal_structure": "caesium chloride", "model": "A clean film on a clean face, at 0 K. It is strained to a common cell with at least six of its atoms to a layer, and never to a smaller one or a multiple of that, even where the two lattices match, so it usually meets the face at many different sites. The work of adhesion is the work to part them, or twice the metal's surface energy if that is less. The contact angle follows from it by the Young–Dupré equation.", "method": "r²SCAN+rVV10 with PAW at 450 eV, in the DFT code. The learned potential PET-MAD searched for the face's reconstruction and the film's placing, and DFT relaxed the lowest that it found, with the ceramic's lower half held and the film's outer layers rigid. There is no dipole correction. Each material's crystal and surface energy, and an insulator's band edges, were calculated once beforehand, and aren't among this design's timed runs.", "check_against_measurements": {"summary": "The work of adhesion was compared with published wetting, mostly read at second hand (Harding 1970, Ogino 1973, Li 1992, Gladkikh 2015, and others). Nearly all is of liquid drops, whose works were divided by 0.78, the median ratio of the liquids' measured tensions to the calculated surface energies. On 46 pairs, changes were 0.73 J/m² off, against 0.84 for predicting none, but changes of substrate alone were no better than predicting none, and Fe, Co and Ni on silica came out about 1 J/m² too low. So the least change is supported only for a change of metal. A single contact angle, fitted to all pairs, does better, at 0.60. Pairs that reacted in the laboratory were left out, though some are allowed here, such as Ti on MgO. The angle was not scored, and the height and the barrier are unchecked. Three pairs that were found later, on Y₂O₃ and BaTiO₃, were missed by 0.4 to 0.6 J/m², and leave those figures nearly as they are. Only 16 of the listed crystals were compared, so the rest are unchecked, as are films of Sb, Bi and compounds.", "properties": {"work of adhesion": {"bar": "missed, with an error in a change of 0.73 J/m² where at most 0.45 was allowed, and 73% of signs right where 80% were needed", "least_change_taken_as_resolved": "0.8 J/m²"}}, "failed": {"a work of adhesion's change between two substrates": "an error in a change of 0.68 J/m², against a bar of 0.45 and 0.60 for predicting no change"}}, "warnings": ["The film is perfectly ordered, and none of its elements is let gather at a face. Its contact angle is only formal."], "work_of_adhesion_J_per_m2": 0.64, "work_to_part_J_per_m2": 0.64, "work_to_part_before_sides_relax_J_per_m2": 0.85, "work_to_part_by_PET_MAD_J_per_m2": 0.36, "given_back_as_sides_relax_J_per_m2": {"film": 0.13, "ceramic": 0.08}, "contact_angle_degrees": 140, "metal_surface_energy_J_per_m2": 2.7, "ceramic_surface_energy_mean_of_both_faces_J_per_m2": 1.01, "first_layer_above_highest_ceramic_atom_angstrom": 2.57, "first_layer_to_nearest_ceramic_atom": {"Al–O": {"least_angstrom": 3.09, "mean_angstrom": 3.15, "film_atoms": 4, "film_atoms_near_the_least": 4, "near_means_within_angstrom": 0.35}, "Al–Al": {"least_angstrom": 2.98, "mean_angstrom": 3.3, "film_atoms": 4, "film_atoms_near_the_least": 2, "near_means_within_angstrom": 0.35}, "Ru–O": {"least_angstrom": 2.42, "mean_angstrom": 2.73, "film_atoms": 4, "film_atoms_near_the_least": 2, "near_means_within_angstrom": 0.35}, "Ru–Al": {"least_angstrom": 3.1, "mean_angstrom": 3.2, "film_atoms": 4, "film_atoms_near_the_least": 4, "near_means_within_angstrom": 0.35}}, "in_the_top_angstrom_of_a_cell_of_the_bare_face": "2 O and 2 Al", "area_angstrom2": 48.9, "film_principal_strains": [0.0349, -0.0576], "angle_as_laid_between_film_shortest_in_plane_bond_and_face_shortest_repeat_degrees": 32.8, "k_mesh": [5, 3, 1], "electron_barrier_with_HSE06_edges_eV": 2.73, "ceramic_HSE06_gap_on_its_mesh_eV": 6.62, "barrier_range_over_the_middle_atoms_eV": 0.23, "barrier_definition": "The bulk's HSE06 conduction edge, lined up on the electrostatic potential at the slab's middle atoms, less the slab's r²SCAN+rVV10 Fermi level. The range is the span of those atoms' line-ups. That span is between single sites of a thin, relaxed slab, and isn't the mean's error. In 173 test designs the innermost atoms alone moved the mean by at most about 0.25 eV.", "bulk_HSE06_and_r2SCAN_edges_seconds_on_16_CPUs": 48, "crystals": ["Al₂O₃ is indexed in C2/m, with a = 11.780 Å, b = 2.905 Å, c = 5.611 Å, β = 104.1°, as DFT relaxed it. It started from the Crystallography Open Database's entry 1200005, which PET-MAD relaxed first.", "RuAl is indexed in Pm-3m, with a = 2.977 Å, as DFT relaxed it. It started from the Crystallography Open Database's entry 1527371, which PET-MAD relaxed first."], "structure_relaxed_by_PET_MAD": {"cell_angstrom": [[0.0, 5.611, 0.0], [-8.714, 0.0, 0.0], [0.0, 0.0, 29.452]], "elements": ["O", "O", "O", "O", "O", "O", "Al", "Al", "Al", "Al", "Al", "Al", "O", "O", "O", "O", "O", "O", "Al", "Al", "Al", "Al", "Al", "Al", "O", "O", "O", "O", "O", "O", "O", "O", "O", "O", "O", "O", "Al", "Al", "Al", "Al", "Al", "Al", "O", "O", "O", "O", "O", "O", "Al", "Al", "Al", "Al", "Al", "Al", "O", "O", "O", "O", "O", "O", "Al", "Al", "Al", "Al", "Ru", "Ru", "Ru", "Ru", "Al", "Al", "Al", "Al", "Ru", "Ru", "Ru", "Ru", "Al", "Al", "Al", "Al", "Ru", "Ru", "Ru", "Ru", "Al", "Al", "Al", "Al", "Ru", "Ru", "Ru", "Ru"], "positions_angstrom": [[-5.81, 2.686, 5.5], [-2.905, 2.686, 5.5], [0.0, 2.686, 5.5], [-5.81, 0.238, 5.529], [-2.905, 0.238, 5.529], [0.0, 0.238, 5.529], [-4.357, 1.467, 5.748], [-1.452, 1.467, 5.748], [-7.262, 1.467, 5.748], [-5.81, 4.261, 6.349], [-2.905, 4.261, 6.349], [-0.0, 4.261, 6.349], [-4.357, 4.24, 7.364], [-1.453, 4.24, 7.364], [-7.262, 4.24, 7.364], [-4.357, 1.496, 7.562], [-1.453, 1.496, 7.562], [-7.262, 1.496, 7.562], [-5.81, 1.459, 8.522], [-2.905, 1.459, 8.522], [-0.0, 1.459, 8.522], [-4.357, 4.338, 9.262], [-1.452, 4.338, 9.262], [-7.262, 4.338, 9.262], [-5.81, 5.516, 9.298], [-2.905, 5.516, 9.298], [0.0, 5.516, 9.298], [-5.81, 2.982, 9.436], [-2.905, 2.982, 9.436], [0.0, 2.982, 9.436], [-4.362, 4.165, 11.213], [-1.445, 4.165, 11.213], [-7.262, 4.164, 11.207], [-4.362, 1.641, 11.337], [-1.445, 1.641, 11.337], [-7.261, 1.644, 11.326], [-5.81, 2.819, 11.355], [-2.904, 2.815, 11.352], [0.003, 2.819, 11.355], [-4.356, 0.084, 12.134], [-1.447, 0.084, 12.134], [-7.259, 0.086, 12.108], [-5.822, 0.054, 13.121], [-2.902, 0.052, 13.114], [0.017, 0.054, 13.121], [-5.822, 2.916, 13.262], [-2.903, 2.919, 13.235], [0.016, 2.916, 13.263], [-4.35, 2.892, 14.217], [-1.456, 2.891, 14.218], [-7.26, 2.892, 14.259], [-5.806, 0.078, 14.978], [-2.902, 0.079, 14.991], [0.002, 0.079, 14.98], [-4.347, 1.331, 15.067], [-1.456, 1.33, 15.067], [-7.26, 1.333, 15.124], [-4.348, 4.439, 15.099], [-1.458, 4.439, 15.098], [-7.258, 4.438, 15.147], [-5.06, 5.695, 17.728], [-9.451, 5.695, 17.729], [-5.123, 8.499, 17.656], [-9.388, 8.499, 17.658], [-7.256, 7.076, 17.418], [-2.9, 7.122, 17.543], [-7.256, 4.31, 17.424], [-2.899, 4.269, 17.54], [-7.256, 5.695, 19.648], [-2.899, 5.695, 19.675], [-7.256, 8.5, 19.635], [-2.899, 8.501, 19.693], [-5.092, 7.104, 19.743], [-9.421, 7.104, 19.745], [-5.092, 4.286, 19.742], [-9.421, 4.286, 19.743], [-5.078, 5.694, 21.847], [-9.435, 5.694, 21.847], [-5.078, 8.5, 21.847], [-9.435, 8.5, 21.847], [-7.257, 7.097, 21.847], [-2.9, 7.097, 21.847], [-7.257, 4.291, 21.847], [-2.9, 4.291, 21.847], [-7.257, 5.694, 23.952], [-2.9, 5.694, 23.952], [-7.257, 8.5, 23.952], [-2.9, 8.5, 23.952], [-5.078, 7.097, 23.952], [-9.435, 7.097, 23.952], [-5.078, 4.291, 23.952], [-9.435, 4.291, 23.952]]}, "structure_relaxed_by_DFT": {"cell_angstrom": [[0.0, 5.611, 0.0], [-8.714, 0.0, 0.0], [0.0, 0.0, 29.452]], "elements": ["O", "O", "O", "O", "O", "O", "Al", "Al", "Al", "Al", "Al", "Al", "O", "O", "O", "O", "O", "O", "Al", "Al", "Al", "Al", "Al", "Al", "O", "O", "O", "O", "O", "O", "O", "O", "O", "O", "O", "O", "Al", "Al", "Al", "Al", "Al", "Al", "O", "O", "O", "O", "O", "O", "Al", "Al", "Al", "Al", "Al", "Al", "O", "O", "O", "O", "O", "O", "Al", "Al", "Al", "Al", "Ru", "Ru", "Ru", "Ru", "Al", "Al", "Al", "Al", "Ru", "Ru", "Ru", "Ru", "Al", "Al", "Al", "Al", "Ru", "Ru", "Ru", "Ru", "Al", "Al", "Al", "Al", "Ru", "Ru", "Ru", "Ru"], "positions_angstrom": [[-5.81, 2.686, 5.5], [-2.905, 2.686, 5.5], [0.0, 2.686, 5.5], [-5.81, 0.238, 5.529], [-2.905, 0.238, 5.529], [0.0, 0.238, 5.529], [-4.357, 1.467, 5.748], [-1.452, 1.467, 5.748], [-7.262, 1.467, 5.748], [-5.81, 4.261, 6.349], [-2.905, 4.261, 6.349], [-0.0, 4.261, 6.349], [-4.357, 4.24, 7.364], [-1.453, 4.24, 7.364], [-7.262, 4.24, 7.364], [-4.357, 1.496, 7.562], [-1.453, 1.496, 7.562], [-7.262, 1.496, 7.562], [-5.81, 1.459, 8.522], [-2.905, 1.459, 8.522], [-0.0, 1.459, 8.522], [-4.357, 4.338, 9.262], [-1.452, 4.338, 9.262], [-7.262, 4.338, 9.262], [-5.81, 5.516, 9.298], [-2.905, 5.516, 9.298], [0.0, 5.516, 9.298], [-5.81, 2.982, 9.436], [-2.905, 2.982, 9.436], [0.0, 2.982, 9.436], [-4.361, 4.164, 11.196], [-1.448, 4.164, 11.196], [-7.262, 4.162, 11.188], [-4.361, 1.64, 11.312], [-1.448, 1.64, 11.312], [-7.262, 1.644, 11.296], [-5.811, 2.816, 11.367], [-2.905, 2.813, 11.365], [0.001, 2.816, 11.367], [-4.358, 0.087, 12.117], [-1.452, 0.087, 12.116], [-7.262, 0.089, 12.085], [-5.826, 0.054, 13.079], [-2.905, 0.053, 13.084], [0.016, 0.054, 13.079], [-5.824, 2.913, 13.246], [-2.905, 2.915, 13.229], [0.014, 2.913, 13.246], [-4.355, 2.893, 14.219], [-1.455, 2.893, 14.22], [-7.262, 2.893, 14.254], [-5.806, 0.079, 14.914], [-2.905, 0.08, 14.944], [-0.004, 0.08, 14.915], [-4.364, 1.319, 15.035], [-1.446, 1.319, 15.036], [-7.262, 1.323, 15.103], [-4.364, 4.454, 15.063], [-1.446, 4.454, 15.064], [-7.262, 4.45, 15.127], [-5.061, 5.696, 17.803], [-9.453, 5.696, 17.805], [-5.124, 8.5, 17.755], [-9.389, 8.5, 17.756], [-7.257, 7.079, 17.544], [-2.899, 7.124, 17.696], [-7.257, 4.312, 17.542], [-2.899, 4.267, 17.693], [-7.256, 5.695, 19.752], [-2.899, 5.694, 19.806], [-7.256, 8.5, 19.74], [-2.9, 8.501, 19.826], [-5.088, 7.103, 19.841], [-9.425, 7.103, 19.842], [-5.089, 4.287, 19.84], [-9.425, 4.287, 19.841], [-5.078, 5.695, 21.934], [-9.435, 5.695, 21.934], [-5.078, 8.501, 21.934], [-9.435, 8.501, 21.934], [-7.257, 7.098, 21.934], [-2.899, 7.098, 21.934], [-7.257, 4.292, 21.934], [-2.899, 4.292, 21.934], [-7.257, 5.695, 24.039], [-2.899, 5.695, 24.039], [-7.257, 8.501, 24.039], [-2.899, 8.501, 24.039], [-5.078, 7.098, 24.039], [-9.435, 7.098, 24.039], [-5.078, 4.292, 24.039], [-9.435, 4.292, 24.039]]}, "run_times": ["search of a film's placings with PET-MAD (92 atoms): 59 s on 16 vCPUs (AMD EPYC).", "r²SCAN+rVV10 relaxation of a slab, 5 runs (32 to 92 atoms): 42 to 254 s each on 16 vCPUs (AMD EPYC, Intel Xeon).", "r²SCAN+rVV10 levels of a slab (92 atoms): 31 s on 16 vCPUs (AMD EPYC)."]}